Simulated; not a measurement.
{"material": "anatase TiO₂ with 1 Sr for Ti and 1 O vacancy in 8 formula units, in the lowest arrangement found, stress-free", "wanted": "its permittivity, soft modes and gap, as a capacitor's dielectric", "series": ["anatase TiO₂ with 1 M for Ti and 1 O vacancy in 8 formula units, in the lowest arrangement found, stress-free: M changes", "anatase TiO₂ with n times 1 Sr for Ti and 1 O vacancy, in the lowest arrangement found, stress-free: the share changes", "anatase TiO₂ with 1 Sr for Ti in 8 formula units, made neutral, in the lowest arrangement found, stress-free: what makes it neutral changes"], "method": "Plane-wave PAW DFT in VASP 6.6.1 (a patched build, r10), at 0 K and without spin, in a neutral periodic cell, Ti₇SrO₁₅. It has a cutoff of 600 eV, mostly the GW potentials, a correction for Pulay stress, and 8 k-points, moved a quarter of a step off Γ. The learned potential PET-MAD relaxed all 5 distinct arrangements of the added and missing atoms. It then searched for distortions from 184 shaken starts, and PBEsol relaxed its lowest 2 minima and went on from the lowest. The arrangements had two searches, of which the second and longer favoured symmetric ones, and replaced the first only if PBEsol put it 3 meV per formula unit lower. Each functional relaxed the atoms and the lattice itself, and went on downhill wherever a vibration at Γ was unstable, alone or with a strain, whose stiffness was taken from the learned potential. So only distortions with this cell's period were tried. Force constants are by central differences: along all 66 directions in PBEsol, and along the soft and polar ones (13 in r²SCAN+rVV10 and 19 in the LDA) in the others, with PBEsol's between the rest. Optical permittivities and Born charges are by perturbation theory, which VASP doesn't have for meta-GGAs. So each permittivity that is labelled r²SCAN+rVV10 has that functional's structure and forces, but PBEsol's optical part and Born charges on that structure. For fields of 1 MV/cm, the atoms are relaxed at fixed strain under the field's forces on their zero-field Born charges, with the symmetry that the field leaves. Gaps are on a finer mesh through Γ. A hybrid's is for the r²SCAN+rVV10 structure, as PBEsol's gap there plus the hybrid's change from it on a coarse mesh. The dielectric-dependent hybrid is PBE0 with its share of exact exchange set to 1 over PBEsol's mean optical permittivity there.", "definitions": "Permittivities are relative and at fixed strain, for one domain with classical ions at 0 K, and have no part from moving walls, hopping defects or carriers. a, b and c are the conventional axes of the ideal anatase structure, as this cell deforms them. Where it shears them, values along a, b and c are along the three perpendicular directions that lie nearest to them. A mean is a third of the trace. A numerical range is for every force constant being 0.1 eV/Å² stiffer or softer, and a permittivity is given as over a value where a direction that carries a dipole is too flat to resolve. The permittivity between two fields is the change in electric displacement over the change in field, each applied to the relaxed cell. An axis's soft mode is the lowest transverse vibration that gives at least a tenth of the ions' permittivity along it, or else the one that gives most. Where several give about a tenth, a slight change in the forces can change which that is. A negative frequency is an imaginary one. A polar distortion is one that allows a polarisation which the ions on their ideal sites wouldn't, and may be only a dopant's off-centring. Shifts are from the nearest ideal sites, less the anions' mean shift. Their polarisation has no part from the electrons, and includes that of the atoms that move around a dopant or vacancy, which isn't ferroelectricity. Space groups hold within 0.012 Å, and coordinations are Hoppe's effective ones. A cell's framework is the bonds of the cations on Ti's sites, up to 1.3 times each one's mean length. The cell counts as its phase while it keeps most of the ideal framework's bonds, gains few others, and keeps roughly its shape, so it may be tilted, distorted, or rebuilt around a dopant.", "known_errors": ["Against measurements, where the first method is judged by marks that were set beforehand. In these checks alone, a cell with any polar distortion counts as having a 1/ε of 0, since none of the measured crystals is ferroelectric.", "1/ε of rutile, anatase, SnO₂ and GeO₂ at room temperature, in r²SCAN+rVV10, PBEsol and the LDA: 7 values are off by a mean 27%, 31% and 21%, or with signs −23%, −31% and −19% (mark 20%). That misses.", "1/ε of rutile, titanates and BaZrO₃ under 50 K, in r²SCAN+rVV10, PBEsol and the LDA: 6 values are off by a mean 32%, 49% and 31%, or with signs −27%, −49% and −2.7% (mark 20%). That misses.", "1/ε between undoped oxides or their axes, in r²SCAN+rVV10, PBEsol and the LDA: 20 changes are off by 23%, 24% and 26% of their mean size (mark 50%); the sign is right in 20, 20 and 20 of 20 (mark 80%). That passes. Scored again afterwards, with each polar cell's own permittivity: 20 changes are off by 24%, 26% and 26% of their mean size; the sign is right in 20, 19 and 20 of 20.", "1/ε with doping or alloying, in rutile, perovskites and MgO, where Al in rutile has only a sign, in r²SCAN+rVV10, PBEsol and the LDA: 7 changes are off by 132%, 122% and 136% of their mean size (mark 50%); the sign is right in 8, 5 and 7 of 10 (mark 80%). That misses. Scored again afterwards, with each polar cell's own permittivity: 7 changes are off by 62%, 72% and 63% of their mean size; the sign is right in 8, 6 and 7 of 10.", "SrTiO₃'s permittivity between ±1 MV/cm at room temperature, from a fit that is probably extrapolated, and which of two directions in rutile a field lowers more, in r²SCAN+rVV10, PBEsol and the LDA: 1 value is off by 39%, 54% and 17%, or with signs 39%, 54% and 17% (mark 30%); the sign is right in 1, 1 and 1 of 1 (mark 100%). That misses.", "Undoped oxides' soft modes at room temperature, in r²SCAN+rVV10, PBEsol and the LDA: 11 values are off by a mean 17%, 27% and 15%, or with signs −14%, −27% and −9% (mark 15%). That misses.", "Undoped oxides' lattice constants at room temperature, in r²SCAN+rVV10, PBEsol and the LDA: 12 values are off by a mean 0.2%, 0.3% and 1.2%, or with signs −0.2%, −0.3% and −1.2% (mark 0.5%). That passes.", "Undoped oxides' optical permittivity, which for the first method is PBEsol's on its structure, in r²SCAN+rVV10, PBEsol and the LDA: 7 values are off by a mean 15%, 16% and 15%, or with signs 15%, 16% and 15% (mark 10%). That misses.", "Undoped oxides' gaps, mostly optical ones, in HSE06, the dielectric-dependent hybrid, r²SCAN+rVV10, PBEsol and the LDA: 18 values are off by a mean 8%, 6%, 29%, 42% and 40%, or with signs −2.6%, 3.0%, −29%, −42% and −40% (mark 10%); 11 changes are off by 38%, 20%, 38%, 48% and 43% of their mean size (mark 50%); the sign is right in 10, 11, 10, 9 and 10 of 11 (mark 80%). That passes.", "A ferroelectric cell's permittivity is that of one frozen domain. So a dopant or strain that makes it more polar can lower it here, and yet raise it at room temperature, by bringing the Curie point nearer. No such permittivity has a check against measurements.", "A finer k-mesh moved a soft mode's force constant by up to 0.1 eV/Å² in rutile, anatase and SrTiO₃, which is about 3% of a permittivity of 100, and 30% of one of 1,000. Equivalent axes can differ by as much. Four cases were repeated whole on finer meshes, which moved their gaps by under 1%.", "In the first 63 repeats in Quantum ESPRESSO, with other potentials, PBEsol's 1/ε differed by a median 3%. Soft crystals differed more: KTaO₃'s permittivity was about 330 here and 2,500 there, and BaO's 109 and 75.", "A doped cell is one arrangement, and not an average over them. So the arrangement, and the cell's shape, can decide the sign of a change, and of a trend with the share.", "The learned potential slightly favours polar forms. Of the first 135 cells that were searched again from another seed, two ended lower, by 1 and 4 meV per formula unit. "], "doubts": ["Some of these results are doubtful; see the notes after them."], "static_permittivity_along_a_b_c": {"r²SCAN+rVV10": [29.5, 18.2, 20.9], "PBEsol": [30.0, 18.4, 21.7], "LDA": [29.6, 18.3, 20.8]}, "mean_static_permittivity": {"r²SCAN+rVV10": 22.9, "PBEsol": 23.4, "LDA": 22.9}, "principal_static_permittivities": {"r²SCAN+rVV10": [16.6, 21.3, 30.7], "PBEsol": [16.9, 21.7, 31.4], "LDA": [16.8, 21.5, 30.4]}, "optical_permittivity_along_a_b_c": {"PBEsol on the r²SCAN+rVV10 structure": [5.78, 5.2, 5.51], "PBEsol": [5.73, 5.17, 5.49], "LDA": [5.87, 5.28, 5.6]}, "along a (the most polarisable axis in PBEsol)": {"static_permittivity's_numerical_range": {"r²SCAN+rVV10": [29.1, 30.0], "PBEsol": [29.5, 30.6], "LDA": [29.1, 30.2]}, "permittivity_between_fields_of_±1_MV_per_cm": {"r²SCAN+rVV10": 29.5, "PBEsol": 30.0, "LDA": 29.8}, "polarisation_gained_in_each_field_uC_per_cm2": {"r²SCAN+rVV10": [2.45, 2.6], "PBEsol": [2.5, 2.64], "LDA": [2.46, 2.63]}, "energy_stored_in_each_field_J_per_cm3": {"r²SCAN+rVV10": [1.21, 1.31], "PBEsol": [1.24, 1.33], "LDA": [1.22, 1.33]}}, "soft_mode_along_a_b_c_per_cm": {"r²SCAN+rVV10": [216, 222, 302], "PBEsol": [205, 214, 297], "LDA": [246, 225, 302]}, "its_share_of_the_ions'_permittivity": {"r²SCAN+rVV10": [0.13, 0.22, 0.16], "PBEsol": [0.12, 0.17, 0.09], "LDA": [0.14, 0.14, 0.09]}, "the_cell's_lowest_and_highest_optical_vibration_per_cm": {"PBEsol": [68, 892]}, "gap_eV": {"r²SCAN+rVV10": 2.94, "PBEsol": 2.59, "LDA": 2.55, "HSE06": 4.14, "dielectric-dependent hybrid": 4.25}, "dielectric-dependent_hybrid's_share_of_exact_exchange": 0.182, "space_group": {"r²SCAN+rVV10": "P1, with a polar distortion", "PBEsol": "P1, with a polar distortion", "LDA": "P1, with a polar distortion"}, "a_b_c_A": {"r²SCAN+rVV10": [3.599, 3.808, 10.497], "PBEsol": [3.61, 3.819, 10.462], "LDA": [3.576, 3.756, 10.393]}, "angles_deg": {"r²SCAN+rVV10": [84.0, 91.6, 94.9], "PBEsol": [84.1, 91.1, 94.8], "LDA": [84.0, 91.3, 94.4]}, "volume_per_formula_unit_A3": {"r²SCAN+rVV10": 35.64, "PBEsol": 35.73, "LDA": 34.6}, "mean_polar_shift_of_Ti_along_a_b_c_A": {"r²SCAN+rVV10": [0.084, 0.098, 0.159], "PBEsol": [0.088, 0.097, 0.163], "LDA": [0.081, 0.107, 0.167]}, "polarisation_of_the_ions'_shifts_by_formal_charges_uC_per_cm2": {"r²SCAN+rVV10": 30.8, "PBEsol": 31.7, "LDA": 33.2}, "what_explains_them_in_r²SCAN+rVV10": {"by_element": {"Ti": {"mean_bond_A": 1.895, "shortest_bond_A": 1.746, "coordination": 4.9, "largest_shift_A": 0.98, "mean_PBEsol_born_charge_along_a_b_c_e": [5.7, 4.91, 5.43]}, "Sr": {"mean_bond_A": 2.493, "shortest_bond_A": 2.358, "coordination": 6.4, "largest_shift_A": 0.76, "mean_PBEsol_born_charge_along_a_b_c_e": [2.45, 2.61, 2.93]}, "O": {"largest_shift_A": 1.41, "mean_PBEsol_born_charge_along_a_b_c_e": [-2.82, -2.47, -2.73]}}, "framework's_bonds": {"ideal": 45, "lost": 4, "new": 3}, "cations_on_the_sites_beside_each_anion_vacancy": ["Ti Ti Ti"], "valence_edge": {"over_the_mean_potential_at_the_oxygen_cores_eV": 122.52, "elements'_shares": {"O": 0.97}}, "conduction_edge": {"over_the_mean_potential_at_the_oxygen_cores_eV": 125.46, "elements'_shares": {"Ti": 0.93, "O": 0.07}}}, "changes": {"from": "anatase TiO₂, stress-free", "1000 over the mean static permittivity": {"r²SCAN+rVV10": 22.7, "PBEsol": 23.5, "LDA": 21.2, "methods_agree_on_the_sign": "yes"}, "the permittivity between fields of ±1 MV/cm along the most polarisable axis": {"r²SCAN+rVV10": -27.8, "PBEsol": -32.6, "LDA": -23.3, "methods_agree_on_the_sign": "yes"}, "the gap, in eV": {"r²SCAN+rVV10": 0.39, "PBEsol": 0.45, "LDA": 0.44, "HSE06": 0.45, "dielectric-dependent hybrid": 0.75, "methods_agree_on_the_sign": "yes"}}, "r²SCAN+rVV10_structure": {"cell_A": [[3.44, 3.643, 0.159], [3.751, -3.955, -0.259], [0.122, -0.523, -10.484]], "fractional_positions": {"Ti": "0.1364 0.3975 0.5058; 0.5429 0.9831 0.4858; 0.3857 0.1843 0.2071; 0.9382 0.0502 0.0167; 0.6632 0.3173 0.7292; 0.7953 0.7139 0.2373; 0.4435 0.5789 0.0024", "Sr": "0.1344 0.8312 0.7335", "O": "0.9286 0.4828 0.6435; 0.8225 0.0872 0.8383; 0.6114 0.9405 0.3112; 0.1829 0.3125 0.0367; 0.3311 0.2233 0.3920; 0.3945 0.1697 0.6278; 0.0906 0.9523 0.1988; 0.3730 0.6765 0.5363; 0.2528 0.8357 0.9622; 0.5166 0.5211 0.8288; 0.8731 0.0641 0.5437; 0.7892 0.7106 0.0527; 0.9294 0.5133 0.3673; 0.6544 0.1746 0.0861; 0.4604 0.5295 0.1985"}}, "notes_on_the_results": {"doubts": ["From some starts the learned potential relaxed the anatase cell into another structure, which it put about 16 meV per formula unit lower, so that cell is probably only metastable.", "The anatase cell may be better seen as another phase, since in r²SCAN+rVV10 1 of its Ti's octahedra has twisted into a trigonal prism.", "The anatase cell is partly rebuilt, since its framework has 3 bonds that the ideal phase lacks."]}, "run_times": ["a search with the learned potential PET-MAD (23 atoms): 169 s on 16 vCPUs (AMD EPYC).", "a search with the learned potential PET-MAD (23 atoms): 212 s on 32 vCPUs (AMD EPYC).", "PBEsol relaxation in VASP, 3 runs (23 atoms): 200 to 489 s each on 16 vCPUs (AMD EPYC).", "PBEsol forces on displaced atoms in VASP, 5 runs (23 atoms): 910 to 1,493 s each on 16 vCPUs (AMD EPYC, Intel Xeon).", "r²SCAN+rVV10 relaxation in VASP (23 atoms): 893 s on 16 vCPUs (AMD EPYC).", "PBEsol permittivity and Born charges by perturbation theory in VASP, 2 runs (23 atoms): 577 to 661 s each on 16 vCPUs (AMD EPYC).", "r²SCAN+rVV10 forces on displaced atoms in VASP, 3 runs (23 atoms): 814 to 1,531 s each on 16 vCPUs (AMD EPYC).", "r²SCAN+rVV10 relaxation under constant forces in VASP, 2 runs (23 atoms): 566 to 1,036 s each on 16 vCPUs (AMD EPYC).", "r²SCAN+rVV10 levels on a fine mesh in VASP (23 atoms): 546 s on 16 vCPUs (AMD EPYC).", "PBEsol relaxation under constant forces in VASP, 2 runs (23 atoms): 169 to 208 s each on 16 vCPUs (AMD EPYC).", "PBEsol levels on a fine mesh in VASP, 2 runs (23 atoms): 279 to 374 s each on 16 vCPUs (AMD EPYC).", "LDA relaxation in VASP (23 atoms): 207 s on 16 vCPUs (Intel Xeon).", "LDA forces on displaced atoms in VASP, 4 runs (23 atoms): 104 to 898 s each on 16 vCPUs (AMD EPYC, Intel Xeon).", "LDA permittivity and Born charges by perturbation theory in VASP (23 atoms): 540 s on 16 vCPUs (AMD EPYC).", "LDA relaxation under constant forces in VASP, 2 runs (23 atoms): 162 to 660 s each on 16 vCPUs (AMD EPYC).", "LDA levels on a fine mesh in VASP (23 atoms): 334 s on 16 vCPUs (AMD EPYC).", "HSE06 single point in VASP (23 atoms): 436 s on 32 vCPUs (Intel Xeon).", "dielectric-dependent hybrid single point in VASP (23 atoms): 674 s on 32 vCPUs (AMD EPYC).", "a relaxation with the learned potential PET-MAD (23 atoms): 32 s on 8 vCPUs (Intel Xeon)."]}